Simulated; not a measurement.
{"formula": "Ba2GaSn4", "space_group": "P2_1/m", "property": "orbital make-up of the electronic states", "method": {"name": "r²SCAN, with Löwdin's projections of the states", "program": "our DFT code", "known_error": "In our tests on 61 crystals, our DFT code and VASP agreed within 0.05 eV on a centre and 1 point on a share nine times in ten, but another choice of orbitals often changes a share by 10 to 60% of itself, and typically moves a centre by 0.1 eV, or by 0.3 for an early metal's d and 0.7 for a metal's p."}, "notes": ["Our DFT code projects the states on free atoms' orbitals, made orthogonal by Löwdin's method, and our own script averages over energy, so counts and shares are approximate.", "A shell's centre is the mean energy of the middle 80% of its filled states, over all its element's atoms, and its marks are the means around their 10% and 90% points. Its count includes its share of the bonds, so a formally empty shell has one too.", "Energies are from the Fermi level, and states are counted down to −17 eV. A shell may have gaps between its marks, so its centre is a mean and needn't be a level. Weight in a distant band can pull a mark far out, and the centre too.", "Densities of states are of both spins, and are converged to about 5%, except beside narrow peaks and in dips. Those at the Fermi level are averaged over about 0.1 eV, so beside a steep edge they take in its tail.", "The rest of the states lies in shells that aren't named, such as most elements' outer s, or in no orbital, as between the atoms. Most metals' empty p shells aren't projected on, so their neighbours' counts and shares take in part of that weight.", "The empty d shell of Ba is projected on for the shares, and not for the counts.", "The d shell of Ba is wide enough to take in part of the neighbours' states, so its weight at the Fermi level can be too high.", "These states are calculated without spin–orbit coupling, which would split Ba 5p and Sn 5p.", "The remaining notes are on the crystal's structure and ground state.", "r²SCAN puts grey tin, the reference for Sn, about 0.1 eV per atom too far below white tin, the metal (against the real difference in Mehl et al., arXiv:2010.07168). So a metal's formation energy can be about 0.1 eV too high for each Sn atom, as our fit to measured intermetallics also finds, with a wide scatter. That changes its energy above the hull only where elemental Sn is a competing phase."], "structure": {"cell": {"a": 7.121, "b": 7.922, "c": 9.03, "beta": 108.36}, "sites": [["Ba", "2e", 0.2012, 0.25, 0.4202], ["Ba", "2e", 0.2052, 0.25, 0.932], ["Ga", "2e", 0.5942, 0.25, 0.773], ["Sn", "2e", 0.7948, 0.25, 0.083], ["Sn", "2e", 0.7974, 0.25, 0.5642], ["Sn", "4f", 0.4149, 0.5621, 0.7278]], "relaxed_in": "r²SCAN", "starting_structure": "a calculated one from the Alexandria database"}, "values": {"filled_shells": {"Ba 5p": {"electrons_per_atom": 6.0, "centre_eV": -14.08, "lower_mark_eV": -14.2, "upper_mark_eV": -13.9}, "Ga 4s": {"electrons_per_atom": 1.2, "centre_eV": -6.62, "lower_mark_eV": -9.1, "upper_mark_eV": -2.5}, "Ga 4p": {"electrons_per_atom": 2.3, "centre_eV": -3.45, "lower_mark_eV": -7.8, "upper_mark_eV": -0.9}, "Sn 5s": {"electrons_per_atom": 1.5, "centre_eV": -7.08, "lower_mark_eV": -9.6, "upper_mark_eV": -3.0}, "Sn 5p": {"electrons_per_atom": 3.0, "centre_eV": -2.29, "lower_mark_eV": -7.0, "upper_mark_eV": -0.6}}, "states_at_the_fermi_level_per_eV_per_atom": 0.27, "mean_states_per_eV_per_atom_in_ranges_from_the_fermi_level": {"−1.5 to 0 eV": 0.55, "−0.3 to 0 eV": 0.33, "0 to 0.3 eV": 0.24, "0 to 1.5 eV": 0.42}, "shares_at_the_fermi_level_percent": {"Sn 5p": 49, "Ba 5d": 31, "Ga 4p": 7, "Sn 5s": 6, "Ga 4s": 3, "the rest": 3}, "states_at_the_fermi_level_per_eV_per_atom_of_its_element": {"Ba 5d": 0.29, "Ga 4s": 0.053, "Ga 4p": 0.14, "Sn 5s": 0.028, "Sn 5p": 0.23}}, "ground_state": {"method": "r²SCAN", "program": "our DFT code", "energy_above_hull_meV_per_atom": 89, "magnetic_order": "none"}, "notes_on_the_results": {"notes": ["Within 1.5 eV of the Fermi level the density of states, per eV and atom and averaged over about 0.1 eV, is highest (0.85) at −1.15 eV. It stays above half of that from −2.73 to −0.48 eV, which reaches beyond those 1.5 eV. Within 1.5 eV of the Fermi level it is lowest (0.23) at +0.25 eV."]}, "run_times": {"this_property": ["Our DFT code, r²SCAN single point with density of states, 2 runs (14 atoms, 120 k-points, 720-point k-mesh for the density of states): 57 to 98 s each on 16 vCPUs (AMD EPYC).", "Of these, the runs added for the analysis of the shells (methods run: r²SCAN) used 15 vCPU-minutes.", "Of these, the runs added for the analysis of the Fermi level (methods run: r²SCAN) used 26 vCPU-minutes.", "A calculation may also rest on runs that weren't added for it."]}}